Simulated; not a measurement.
{"formula": "Ti4CuZnC2", "space_group": "P-6m2", "property": "magnetic moments under pressure", "method": {"name": "r²SCAN, from cells of slightly less and more volume with the shape and atoms relaxed, at 0 K", "program": "dft", "known_error": "In our tests of r²SCAN on three strongly magnetic metals, the net moment's fall with pressure was within 12% of the measured one in two of them, but three times too small in YFe₂, and in 29 crystals whose d ln m/d ln V was 1 or more, another meta-GGA found no magnetic order in half, and typically differed by a factor of two in the rest."}, "caution": "Some of these results are doubtful; see the notes after them.", "structure": {"cell": {"a": 3.028, "c": 13.384}, "sites": [["Ti", "2g", 0, 0, 0.3314], ["Ti", "2h", "1/3", "2/3", 0.1561], ["Cu", "1a", 0, 0, 0], ["Zn", "1d", "1/3", "2/3", 0.5], ["C", "2i", "2/3", "1/3", 0.2453]], "relaxed_in": "r²SCAN", "starting_structure": "a calculated one from the Open Quantum Materials Database"}, "values": {"log_moment_slope_with_log_volume": 4.01, "hydrostatic_bulk_modulus_GPa": 138}, "ground_state": {"method": "r²SCAN", "program": "dft", "energy_above_hull_meV_per_atom": 106, "magnetic_order": "ferromagnetic", "kind_of_order_is_decided_in_this_method": false}, "notes_on_the_results": {"notes": ["With 2% less and more volume (steps of 0.02 in ln V), and the shape and atoms relaxed, in the same magnetic order, the pressure changes by +2.90 and −2.63 GPa, which is a bulk modulus of 138 GPa. Each 1% of volume changes a by 0.29% and c by 0.42%.", "The integral of the spin density's size, which is 0.06 μB per atom, changes by −8.87% when squeezed and by +7.16% when stretched, so d ln m/d ln V is 4.01. The net moment changes by −0.033 and +0.030 μB per formula unit.", "Its elastic constants didn't settle whether the structure is mechanically stable, and these results are for it with its symmetry kept.", "The remaining notes are on the crystal's structure and ground state.", "The magnetic order is undecided, since the lowest states are too close to rank with confidence. DFT often gives a metal weak moments that the real one lacks, so this one's may not be real."]}, "run_times": {"this_property": ["r²SCAN relaxation in a fixed cell, 5 runs (8 atoms, 1,024 k-points, spin-polarised): from 13 s (3 steps) to 67 s (2 steps) on 16 vCPUs, summing to 3.0 min."]}}